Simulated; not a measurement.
{"formula": "K4MgNp3O12", "space_group": "Im-3m", "property": "Bader charges", "method": {"name": "r²SCAN+U (U = 1 eV on Np), with Bader's analysis of the density", "program": "our DFT code", "known_error": "In our tests on over 100 crystals, our DFT code's and VASP's mean charges of an element differed by 0.01 e in the median, and by about 0.3 e at most, in perchlorates, where our DFT code's match a calculation with all the electrons."}, "notes": ["A Bader charge is not an oxidation state: in a salt it's usually smaller, and in an alloy it also counts how the atoms share the space.", "Our own script averages the atoms' charges, and gives any maximum of the density on a bond between two like atoms of a non-metal or metalloid to those atoms.", "The values leave out spin–orbit coupling.", "The remaining notes are on the crystal's structure and ground state.", "The ground state's moments on neptunium are the spins alone, without the orbital moments that spin–orbit coupling brings. The real moments on neptunium, and their order, may be quite different, or they may vanish.", "With spin–orbit coupling a gap in r²SCAN+U is usually too narrow, so it needn't be nearer the real one than the gap without.", "r²SCAN+U can choose the wrong magnetic order, or give one to a crystal that really has none."], "caution": "The crystal's structure or ground state is in some doubt; see the notes after the results.", "values": {"mean_charges_e": {"K": 0.86, "Mg": 1.78, "Np": 2.83, "O": -1.14}, "mean_basin_volumes_Å3": {"K": 17.7, "Mg": 5.5, "Np": 13.7, "O": 15.0}}, "structure": {"cell": {"a": 8.405}, "sites": [["K", "8c", 0.25, 0.25, 0.25], ["Mg", "2a", 0, 0, 0], ["Np", "6b", 0, 0.5, 0.5], ["O", "12d", 0.25, 0, 0.5], ["O", "12e", 0.2664, 0, 0]], "relaxed_in": "r²SCAN+U (U = 1 eV on Np)", "starting_structure": "a calculated one from the Alexandria database"}, "ground_state": {"method": "r²SCAN+U", "program": "our DFT code", "energy_above_hull_meV_per_atom": 16, "magnetic_order": "antiferromagnetic"}, "notes_on_the_results": {"notes": ["The remaining notes are on the crystal's structure and ground state.", "The ground state's band edges weren't searched for again with spin–orbit coupling, so its gap with that may be too wide."]}, "run_times": {"this_property": ["Our DFT code, r²SCAN+U single point with Bader charges (40 atoms, 108 k-points, spin-polarised): 67 s on 16 vCPUs (Intel Xeon)."]}}